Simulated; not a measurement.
{"formula": "Ca2Co12As7", "space_group": "P-6", "property": "magnetic ground state among collinear orders", "method": {"name": "r²SCAN", "program": "dft", "known_error": "On metals of V to Ni other than oxides and halides in our tests, it told rightly whether a magnet has a net moment or is an antiferromagnet in 82 of 96, made strong magnets' net moments 14% too large on average, and gave moments to 13 of 22 that have no magnetic order. Its competing phases and elements may have used any of our builds. Put on one zero, their energies agreed within 0.13 meV per atom in nine of ten, but about one magnetic run in fifty ended in another state."}, "notes": ["The moments are spins alone, and a site's is that within a sphere whose radius is about 0.4 of its atom's shortest bond.", "A label such as Co1 counts that element's sites, in the structure's order.", "The polarisation is averaged over about 0.1 eV.", "Moments that are too large can reverse the polarisation's sign, as they do in iron.", "r²SCAN puts the magnetic metals Cr, Fe and Co too low in energy beside many of their compounds, so one that has been made can seem unstable, most of all where that element is among its competing phases.", "In our tests r²SCAN made most magnetic metals' net moments too large, a few by over half. A weak moment can be several times too large, and even a large one may not be real."], "caution": "Some of these results are doubtful; see the notes after them.", "values": {"magnetic_order": "ferromagnetic", "kind_of_order_is_decided_in_this_method": true, "net_moment_μB_per_formula_unit": 8.13, "magnetisation_T": 0.34, "site_moments_μB": {"Co1": 1.04, "Co2": 0.48, "Co4": 1.49}, "spin_polarisation_at_fermi_level_percent": 19, "list_of_orders": [{"order": "parallel spins", "energy_meV_per_magnetic_atom": 0}, {"order": "spins opposed in none of the Co1–Co2 pairs at 2.50 Å, all of the Co2–Co3 pairs at 2.63 Å, all of the Co3–Co4 pairs at 2.71 Å and none of the Co2–Co4 pairs at 2.74 Å", "energy_meV_per_magnetic_atom": 12.7}, {"order": "spins opposed in none of the Co1–Co2 pairs at 2.50 Å, all of the Co2–Co3 pairs at 2.63 Å, half of the Co3–Co4 pairs at 2.71 Å and 1/3 of the Co2–Co4 pairs at 2.74 Å", "energy_meV_per_magnetic_atom": 63}]}, "structure": {"cell": {"a": 9.273, "c": 3.754}, "sites": [["Ca", "1a", 0, 0, 0], ["Ca", "1d", "1/3", "2/3", 0.5], ["Co", "3j", 0.0915, 0.3871, 0], ["Co", "3j", 0.3899, 0.2123, 0], ["Co", "3k", 0.0476, 0.7605, 0.5], ["Co", "3k", 0.5529, 0.1295, 0.5], ["As", "1e", "2/3", "1/3", 0], ["As", "3j", 0.0797, 0.6315, 0], ["As", "3k", 0.2599, 0.0415, 0.5]], "relaxed_in": "r²SCAN", "starting_structure": "a calculated one from the Alexandria database"}, "ground_state": {"method": "r²SCAN", "program": "dft", "energy_above_hull_meV_per_atom": 44}, "notes_on_the_results": {"notes": ["By their coarse meshes of k-points, the list's energies can be several meV off.", "This is the lowest state found from 11 collinear starts. The list's distances and energies, per magnetic atom, are from rougher runs with fewer k-points, on the structure relaxed from parallel spins. With the two compared states relaxed and with the full k-points, the best other state lies 11.7 meV per magnetic atom higher. The list leaves out further states, from +81 up. The atoms that count as magnetic here are half of the Co."]}}